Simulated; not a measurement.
{"formula": "Sc4RhAg", "space_group": "F-43m", "property": "plasma frequency and Fermi velocity", "method": {"name": "r²SCAN", "program": "The DFT code and BoltzTraP2 26.3.1", "known_error": "In our tests on 28 metals, its plasma frequencies missed the measured ones by 13% in the median and were mostly too high, most of all in the magnets Fe and FeSn, at 1.7 and 2.6 times the measured."}, "notes": ["BoltzTraP2 interpolated the bands from 120 irreducible k-points. The sums over the Fermi surface are at 300 K, without spin–orbit coupling. The plasma frequency is Drude's, unscreened. All electrons are taken to have one mean free path λ, which isn't calculated. Correlations that make electrons heavier are left out."], "structure": {"cell": {"a": 12.554}, "sites": [["Sc", "16e", 0.1084, 0.1084, 0.1084], ["Sc", "24f", 0.3147, 0, 0], ["Sc", "24g", 0.5643, 0.25, 0.25], ["Rh", "16e", 0.8971, 0.8971, 0.8971], ["Ag", "16e", 0.3332, 0.3332, 0.3332]], "relaxed_in": "r²SCAN", "starting_structure": "a calculated one from the Alexandria database"}, "values": {"plasma_frequency_eV": 1.03, "rms_fermi_velocity_1e5_m_per_s": 1.03, "resistivity_times_mean_free_path_1e-16_ohm_m2": 54.8}, "ground_state": {"method": "r²SCAN", "program": "dft", "energy_above_hull_meV_per_atom": 0, "magnetic_order": "none"}, "notes_on_the_results": {"notes": ["On their own k-mesh, these sums have 0.79 states per eV and atom at the Fermi level."]}, "run_times": {"this_property": ["r²SCAN single point with band energies, 7 runs (24 atoms, 5×5×5 k-mesh): from 21 s (bands at 22 k-points) to 3.8 min (bands at 320 k-points) on 16 vCPUs, summing to 13 min.", "BoltzTraP2, band interpolation and Boltzmann transport, 4 runs (24 atoms, 15 bands): from 4 s (16 irreducible k-points) to 5 s (120 irreducible k-points) on 4 vCPUs (AMD EPYC), summing to 17 s.", "Together these used 3.5 vCPU-hours."]}}